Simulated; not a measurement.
{"subject": "A step of wet etching: the Si–O bond of Si(OH)₂F–OSiH₃, attacked in water by HF with H₃PO₄, with 3 further water molecules", "context": "The cluster is a free molecule that stands for one site of SiO₂, with no lattice to hold it. The etchant is met in hot phosphoric acid with a fluoride. Clusters and etchants are crossed systematically, so this needn't be a workable etch, and one step's rate isn't a film's etch rate.", "cluster_smiles": "O[Si:1](O)(F)[O:2][SiH3]", "etchant_smiles": "[FH:3].OP(O)(O)=O", "numbered_atoms": "1 is the centre, 2 leaves it, and 3 or an atom like it attacks. Protons on N, O, S and halogens are free to move, so the names are of the starting forms.", "total_charge": 0, "method": {"search": "A learned potential (OrbMol-v2), with a correction for the solvent that we fitted to DFT, searched at random for the complexes, intermediates and saddles, with protons passing directly or by way of the other molecules. It kept only paths on which the named etchant breaks the named bond, though a water may bind the centre too, and which leave the cluster's other bonds whole. So an attack by another of the molecules, on another bond or on a capping group may be faster. Most of that search ran on a quicker network that we taught to copy the potential, which then refined the lowest. All structures are closed shells, so no path by way of radicals, or of the solid's own electrons and holes, was searched.", "structures_and_vibrations": "B3LYP-D4 in PySCF, in a C-PCM continuum of water with SMD's radii (but at least 2 Å for metals), then converged the lowest candidates, followed each saddle downhill to both its ends by relaxations in short steps, and gave the vibrations, by differences of its forces. Its basis is def2-SVP on H to F, and def2-TZVP on heavier atoms without the main groups' f functions, with diffuse functions on N, chalcogens and halogens. Every structure, vibration and energy here is from DFT or beyond. ", "energies": "Final energies are single points by PySCF, in the def2-TZVPD basis with density fitting, in SMD's continuum of water at 25 °C, with SMD18's radii for Br and I and at least 2 Å for each metal. Elements past Kr have def2's scalar-relativistic core potentials, and there is no other relativity, no spin–orbit coupling and no counterpoise correction. The second continuum is C-PCM, with 1.2 times the van der Waals radii (1.32 Å for H, and at least 2.4 Å for metals) and no surface tensions. The values in a vacuum are on the same structures. There most ions with two or more negative charges don't bind their last electrons, which only the basis holds in. CCSD(T) is a composite estimate of its basis limit in a vacuum, with ωB97M-V's solvation energy added: Hartree–Fock in quadruple zeta, MP2's correlation extrapolated from triple and quadruple zeta (both by PySCF), and Psi4's DLPNO-CCSD(T) less its local MP2 in triple zeta, with its normal cut-offs, but for a tight one on pairs and looser ones on triples. The bases are jun-cc-pV(n+d)Z for H, B to F and Al to Cl, cc-pwCVnZ for the d block, and aug-cc-pwCVnZ less its highest diffuse shell for the heavier p block, with core potentials from Cu on. The d block's outer cores and the heavier p block's d shells are correlated, and other cores are frozen. On 14 small reactions of ours, the local approximation was 0.014 eV (0.6% of their mean size) from canonical CCSD(T) on average, and at most 0.04 eV (3%), and bound every complex a little too weakly.", "charges_and_bond_orders": "Charges, Wiberg's bond orders (both in intrinsic atomic orbitals) and frontier levels are ωB97M-V's in SMD. Atoms are numbered by their lines in that point's own structure, and angles are in degrees.", "free_energies": "A free energy adds to each method's energy the zero-point and thermal terms of a rigid rotor and harmonic oscillator, with Grimme's free-rotor entropy for soft modes, at 1 mol/L. Each state is the lowest arrangement that was found for it, with no symmetry number or entropy of conformers, so values are for one bond. Changes of conformer and of hydrogen bonds, the moves of protons away from an intermediate's centre or within the reactants' and products' complexes, and a metal's uptake of water are all taken to be fast.", "barriers_and_rates": "The barrier is the largest rise in free energy along the path, from the separate reactants, their complex, or any intermediate that is reached before that rise's top. B3LYP-D4, with estimated thermal terms, judges which minima off the path are so reached. But where such a minimum seemed deep enough to raise the barrier, and its way in lay within about 30 kJ/mol of that top, ωB97M-V at 25 °C settles it for all methods. Every method's barrier is along the path that is lowest by ωB97M-V, which needn't be its own lowest. Rates are Eyring's, with no tunnelling or recrossing. The continuum is that of pure water at 25 °C at every temperature, which is a rough stand-in for a hot or concentrated bath, and its own entropy is counted in the energy. Bringing molecules together costs a gas's entropy here, so a barrier from the separate reactants probably grows too fast with temperature, by roughly 15 kJ/mol in 100 K, and these rates give no reliable activation energy."}, "known_errors": "These calculations missed their check against measurements, in every method. On 31 measured rates of molecules in water, ωB97M-V's barriers are 13 kJ/mol (17%) off on average, which is over a hundredfold in rate. It orders 49 of 53 clearly different pairs of molecules' rates rightly, but its differences are about as far off as the measured ones are large. Against 19 etch rates of Si, Ge and their compounds, each taken as one site's barrier, it's 27 kJ/mol (30%) off, and orders only 16 of 21 clear pairs rightly, so it doesn't predict selectivities. Its 22 activation energies are 30 kJ/mol (51%) too low on average. No molecule tested an oxidation, fluoride's attack on Si, or any bond of Si or Ge but Si–O, and nothing tested HfO₂, ZrO₂, a low-k film or any III–V compound but AlN. For Si–O bonds, ωB97M-V's barriers are 13 kJ/mol (19%) too high on average for four methylsiloxanes with H₃O⁺ and OH⁻, but 30 (30%) too low against six etch rates of silica. In our own tests, three new searches in place of the one, with an earlier and less thorough way of following them up, moved 102 barriers by 4 kJ/mol (6%) on average, 13 of them by over 10, and by at most 26. Converging and vibrating the structures again in a triple-zeta basis on every atom moved 21 smaller cases' barriers by 1.2 kJ/mol (1.4%) on average, and by at most 4. The forces leave out the grid's response. Adding it, on a finer grid, moved 34 structures' free energies by 0.3 kJ/mol on average (0.4% of a typical barrier), and by at most 3.", "separate_reactants": {"about": "The zero of every level is the cluster alone at 1 mol/L, and the etchant together with its waters at 1 mol/L, each in the continuum. That leaves out the coming together of HF and H₃PO₄ from a dilute bath, whose free energy is +3 kJ/mol by ωB97M-V at 1 mol/L, from three waters round each.", "cluster": {"centre": "Si2", "centre's_charge": 2.03, "centre's_neighbours": [{"atoms": "Si2–O5", "group": "O(Si), which leaves", "length_ang": 1.601, "bond_order": 0.75, "charge": -1.02, "hydrogen_bonds_accepted": 0}, {"atoms": "Si2–O1", "group": "OH", "length_ang": 1.622, "bond_order": 0.77, "charge": -0.91, "hydrogen_bonds_accepted": 0, "angle_from_the_leaving_atom": 113}, {"atoms": "Si2–O3", "group": "OH", "length_ang": 1.62, "bond_order": 0.77, "charge": -0.91, "hydrogen_bonds_accepted": 0, "angle_from_the_leaving_atom": 109}, {"atoms": "Si2–F4", "group": "F", "length_ang": 1.611, "bond_order": 0.62, "charge": -0.59, "hydrogen_bonds_accepted": 0, "angle_from_the_leaving_atom": 107}], "highest_filled_eV": -11.373, "lowest_empty_eV": 0.613, "imaginary_modes_counted_as_real_per_cm": ["38i"]}, "etchant_with_its_waters": {"molecules": "H₃PO₄ + HF + 3 H₂O", "highest_filled_eV": -11.449}}, "mechanism": "associative: the centre takes a new group, and the bond breaks afterwards", "lowest_path_found": [{"point": "the reactants' complex", "molecules": "Si₂H₅O₃F + H₃PO₄ + F⁻ + H₃O⁺ + 2 H₂O", "free_energy_at_25_C_kJ_per_mol": {"ωB97M-V": 23.4, "PBE0-D3(BJ)": 15.3, "r²SCAN-D4": 11.8, "LC-ωPBE-D3(BJ)": 19.6, "ωB97M-V in C-PCM": 31.1}, "energy_without_thermal_terms_by_ωB97M-V_kJ_per_mol": -46.9, "centre": "Si2", "centre's_charge": 2.0, "centre's_neighbours": [{"atoms": "Si2–O5", "group": "O(Si), which leaves", "length_ang": 1.607, "bond_order": 0.74, "charge": -1.02, "hydrogen_bonds_accepted": 0}, {"atoms": "Si2–O1", "group": "OH", "length_ang": 1.612, "bond_order": 0.81, "charge": -0.94, "hydrogen_bonds_accepted": 0, "angle_from_the_leaving_atom": 116}, {"atoms": "Si2–O3", "group": "OH", "length_ang": 1.626, "bond_order": 0.75, "charge": -0.9, "hydrogen_bonds_accepted": 1, "angle_from_the_leaving_atom": 107}, {"atoms": "Si2–F4", "group": "F", "length_ang": 1.611, "bond_order": 0.62, "charge": -0.59, "hydrogen_bonds_accepted": 0, "angle_from_the_leaving_atom": 106}]}, {"point": "saddle 1", "what": "Between the two ends of its descents, Si2–F7 forms.", "unstable_mode_per_cm": "159i", "that_mode_mostly_changes": ["Si2–F7"], "free_energy_at_25_C_kJ_per_mol": {"ωB97M-V": 45.8, "PBE0-D3(BJ)": 45.4, "r²SCAN-D4": 36.2, "LC-ωPBE-D3(BJ)": 48.1, "ωB97M-V in C-PCM": 53.1}, "energy_without_thermal_terms_by_ωB97M-V_kJ_per_mol": -25.3, "centre": "Si2", "centre's_charge": 1.98, "centre's_neighbours": [{"atoms": "Si2–O5", "group": "O(Si), which leaves", "length_ang": 1.613, "bond_order": 0.76, "charge": -1.01, "hydrogen_bonds_accepted": 0}, {"atoms": "Si2–O1", "group": "OH", "length_ang": 1.651, "bond_order": 0.71, "charge": -0.86, "hydrogen_bonds_accepted": 1, "angle_from_the_leaving_atom": 117}, {"atoms": "Si2–O3", "group": "OH", "length_ang": 1.641, "bond_order": 0.73, "charge": -0.87, "hydrogen_bonds_accepted": 1, "angle_from_the_leaving_atom": 118}, {"atoms": "Si2–F4", "group": "F", "length_ang": 1.622, "bond_order": 0.59, "charge": -0.6, "hydrogen_bonds_accepted": 0, "angle_from_the_leaving_atom": 103}, {"atoms": "Si2–F7", "group": "F", "length_ang": 2.352, "bond_order": 0.15, "charge": -0.65, "hydrogen_bonds_accepted": 1, "angle_from_the_leaving_atom": 82}]}, {"point": "intermediate 1", "what": "an adduct", "molecules": "Si₂H₅O₃F₂⁻ + H₃PO₄ + H₃O⁺ + 2 H₂O", "free_energy_at_25_C_kJ_per_mol": {"ωB97M-V": 24.3, "PBE0-D3(BJ)": 23.8, "r²SCAN-D4": 14.0, "LC-ωPBE-D3(BJ)": 26.8, "ωB97M-V in C-PCM": 35.6}, "energy_without_thermal_terms_by_ωB97M-V_kJ_per_mol": -53.7, "centre": "Si2", "centre's_charge": 1.95, "centre's_neighbours": [{"atoms": "Si2–O5", "group": "O(Si), which leaves", "length_ang": 1.648, "bond_order": 0.7, "charge": -1.02, "hydrogen_bonds_accepted": 0}, {"atoms": "Si2–O1", "group": "OH", "length_ang": 1.687, "bond_order": 0.66, "charge": -0.85, "hydrogen_bonds_accepted": 1, "angle_from_the_leaving_atom": 120}, {"atoms": "Si2–O3", "group": "OH", "length_ang": 1.685, "bond_order": 0.67, "charge": -0.85, "hydrogen_bonds_accepted": 1, "angle_from_the_leaving_atom": 120}, {"atoms": "Si2–F4", "group": "F", "length_ang": 1.699, "bond_order": 0.49, "charge": -0.62, "hydrogen_bonds_accepted": 1, "angle_from_the_leaving_atom": 92}, {"atoms": "Si2–F7", "group": "F", "length_ang": 1.758, "bond_order": 0.45, "charge": -0.62, "hydrogen_bonds_accepted": 1, "angle_from_the_leaving_atom": 91}]}, {"point": "saddle 2", "what": "Between the two ends of its descents, H28 moves from O10 to O5.", "unstable_mode_per_cm": "462i", "that_mode_mostly_changes": ["O10–H28", "O5–H28"], "free_energy_at_25_C_kJ_per_mol": {"PBE0-D3(BJ)": 36.1, "r²SCAN-D4": 26.9, "LC-ωPBE-D3(BJ)": 39.3, "ωB97M-V in C-PCM": 47.6}, "energy_without_thermal_terms_by_ωB97M-V_kJ_per_mol": -34.0, "centre": "Si2", "centre's_charge": 1.97, "centre's_neighbours": [{"atoms": "Si2–O5", "group": "OH(Si), which leaves", "length_ang": 1.835, "bond_order": 0.44, "charge": -0.9, "hydrogen_bonds_accepted": 0}, {"atoms": "Si2–O1", "group": "OH", "length_ang": 1.669, "bond_order": 0.7, "charge": -0.88, "hydrogen_bonds_accepted": 1, "angle_from_the_leaving_atom": 89}, {"atoms": "Si2–O3", "group": "OH", "length_ang": 1.66, "bond_order": 0.7, "charge": -0.87, "hydrogen_bonds_accepted": 1, "angle_from_the_leaving_atom": 88}, {"atoms": "Si2–F4", "group": "F", "length_ang": 1.638, "bond_order": 0.59, "charge": -0.58, "hydrogen_bonds_accepted": 0, "angle_from_the_leaving_atom": 87}, {"atoms": "Si2–F7", "group": "F", "length_ang": 1.691, "bond_order": 0.53, "charge": -0.64, "hydrogen_bonds_accepted": 0, "angle_from_the_leaving_atom": 178}], "other_changing_bonds": [{"atoms": "O5–H28", "length_ang": 1.168, "bond_order": 0.45}, {"atoms": "O10–H28", "length_ang": 1.249, "bond_order": 0.38}]}, {"point": "intermediate 2", "what": "an adduct", "molecules": "Si₂H₆O₃F₂ + H₃PO₄ + 3 H₂O", "free_energy_at_25_C_kJ_per_mol": {"ωB97M-V": 28.2, "PBE0-D3(BJ)": 28.9, "r²SCAN-D4": 22.4, "LC-ωPBE-D3(BJ)": 28.9, "ωB97M-V in C-PCM": 29.1}, "energy_without_thermal_terms_by_ωB97M-V_kJ_per_mol": -41.6, "centre": "Si2", "centre's_charge": 1.98, "centre's_neighbours": [{"atoms": "Si2–O5", "group": "OH(Si), which leaves", "length_ang": 1.919, "bond_order": 0.38, "charge": -0.85, "hydrogen_bonds_accepted": 0}, {"atoms": "Si2–O1", "group": "OH", "length_ang": 1.64, "bond_order": 0.75, "charge": -0.9, "hydrogen_bonds_accepted": 1, "angle_from_the_leaving_atom": 91}, {"atoms": "Si2–O3", "group": "OH", "length_ang": 1.67, "bond_order": 0.69, "charge": -0.87, "hydrogen_bonds_accepted": 1, "angle_from_the_leaving_atom": 86}, {"atoms": "Si2–F4", "group": "F", "length_ang": 1.632, "bond_order": 0.59, "charge": -0.58, "hydrogen_bonds_accepted": 0, "angle_from_the_leaving_atom": 84}, {"atoms": "Si2–F7", "group": "F", "length_ang": 1.667, "bond_order": 0.55, "charge": -0.63, "hydrogen_bonds_accepted": 0, "angle_from_the_leaving_atom": 175}], "imaginary_modes_counted_as_real_per_cm": ["36i"]}, {"point": "saddle 3", "what": "Between the two ends of its descents, Si2–O5 breaks.", "unstable_mode_per_cm": "49i", "that_mode_mostly_changes": ["Si2–O5"], "free_energy_at_25_C_kJ_per_mol": {"ωB97M-V": 29.8, "PBE0-D3(BJ)": 32.4, "r²SCAN-D4": 24.3, "LC-ωPBE-D3(BJ)": 35.4, "ωB97M-V in C-PCM": 31.1}, "energy_without_thermal_terms_by_ωB97M-V_kJ_per_mol": -32.0, "centre": "Si2", "centre's_charge": 2.04, "centre's_neighbours": [{"atoms": "Si2–O5", "group": "OH(Si), which leaves", "length_ang": 2.56, "bond_order": 0.12, "charge": -0.89, "hydrogen_bonds_accepted": 0}, {"atoms": "Si2–O1", "group": "OH", "length_ang": 1.601, "bond_order": 0.82, "charge": -0.91, "hydrogen_bonds_accepted": 1, "angle_from_the_leaving_atom": 82}, {"atoms": "Si2–O3", "group": "OH", "length_ang": 1.637, "bond_order": 0.72, "charge": -0.87, "hydrogen_bonds_accepted": 1, "angle_from_the_leaving_atom": 77}, {"atoms": "Si2–F4", "group": "F", "length_ang": 1.6, "bond_order": 0.63, "charge": -0.57, "hydrogen_bonds_accepted": 0, "angle_from_the_leaving_atom": 75}, {"atoms": "Si2–F7", "group": "F", "length_ang": 1.616, "bond_order": 0.61, "charge": -0.59, "hydrogen_bonds_accepted": 0, "angle_from_the_leaving_atom": 174}], "other_imaginary_modes_counted_as_real_per_cm": ["18i"]}, {"point": "the products' complex", "molecules": "SiH₂O₂F₂ + H₃PO₄ + SiH₄O + 3 H₂O", "free_energy_at_25_C_kJ_per_mol": {"ωB97M-V": 19.3, "PBE0-D3(BJ)": 13.3, "r²SCAN-D4": 11.6, "LC-ωPBE-D3(BJ)": 19.8, "ωB97M-V in C-PCM": 25.4}, "energy_without_thermal_terms_by_ωB97M-V_kJ_per_mol": -38.9, "centre": "Si2", "centre's_charge": 2.08, "centre's_neighbours": [{"atoms": "Si2–O5", "group": "OH(Si), which leaves", "length_ang": 3.869, "bond_order": 0, "charge": -0.93, "hydrogen_bonds_accepted": 0}, {"atoms": "Si2–O1", "group": "OH", "length_ang": 1.592, "bond_order": 0.83, "charge": -0.92, "hydrogen_bonds_accepted": 1}, {"atoms": "Si2–O3", "group": "OH", "length_ang": 1.624, "bond_order": 0.74, "charge": -0.87, "hydrogen_bonds_accepted": 1}, {"atoms": "Si2–F4", "group": "F", "length_ang": 1.597, "bond_order": 0.65, "charge": -0.57, "hydrogen_bonds_accepted": 0}, {"atoms": "Si2–F7", "group": "F", "length_ang": 1.597, "bond_order": 0.64, "charge": -0.58, "hydrogen_bonds_accepted": 0}], "imaginary_modes_counted_as_real_per_cm": ["48i"]}], "barrier": {"at_25_C_kJ_per_mol": {"ωB97M-V": 45.8, "PBE0-D3(BJ)": 45.4, "r²SCAN-D4": 36.2, "LC-ωPBE-D3(BJ)": 48.1, "ωB97M-V in C-PCM": 53.1}, "range_over_the_methods_kJ_per_mol": 16.9, "that_range_as_percent_of_ωB97M-V's_barrier": 37, "by_ωB97M-V_it_runs": "from the separate reactants to saddle 1", "its_parts_by_ωB97M-V_kJ_per_mol": {"energy_in_a_vacuum": -85.1, "the_continuum": 59.8, "zero_point_energy": 11.6, "thermal_enthalpy": -3.8, "minus_T_times_entropy": 63.4}, "the_same_rise_by_the_structures'_B3LYP-D4_kJ_per_mol": 44.3}, "rates": [{"celsius": 25, "barrier_by_ωB97M-V_kJ_per_mol": 45.8, "log10_of_the_rate_per_second_with_1_mol_per_L_of_etchant_with_its_parts_together": {"ωB97M-V": 4.8, "PBE0-D3(BJ)": 4.8, "r²SCAN-D4": 6.4, "LC-ωPBE-D3(BJ)": 4.4, "ωB97M-V in C-PCM": 3.5}}, {"celsius": 80, "barrier_by_ωB97M-V_kJ_per_mol": 57.7, "log10_of_the_rate_per_second_with_1_mol_per_L_of_etchant_with_its_parts_together": {"ωB97M-V": 4.3, "PBE0-D3(BJ)": 4.4, "r²SCAN-D4": 5.8, "LC-ωPBE-D3(BJ)": 4.0, "ωB97M-V in C-PCM": 3.3}}, {"celsius": 160, "barrier_by_ωB97M-V_kJ_per_mol": 74.9, "log10_of_the_rate_per_second_with_1_mol_per_L_of_etchant_with_its_parts_together": {"ωB97M-V": 3.9, "PBE0-D3(BJ)": 4.0, "r²SCAN-D4": 5.1, "LC-ωPBE-D3(BJ)": 3.6, "ωB97M-V in C-PCM": 3.0}}], "net_reaction": {"about": "That bond's reaction with the neutral reagent, between separate molecules in the continuum with no explicit water, each at 1 mol/L but for water, which is pure. Against eight measured equilibria, ωB97M-V's net reactions are 28 kJ/mol (109%) too favourable for the four in which HF replaces a borate's OH, and 6 (47%) off on average for the rest. Against the NBS tables (Wagman et al., J. Phys. Chem. Ref. Data 11, Suppl. 2, 1982), ωB97M-V in SMD hydrates a lone HF 14 kJ/mol (43%) too weakly, and a water 4 kJ/mol (16%) too strongly, which by itself makes the side with HF too high.", "smiles": "F + O[Si](O)(F)O[SiH3] >> O[SiH3] + O[Si](O)(F)F", "free_energy_at_25_C_kJ_per_mol": {"ωB97M-V": -25.3, "PBE0-D3(BJ)": -23.9, "r²SCAN-D4": -28.9, "LC-ωPBE-D3(BJ)": -22.0, "CCSD(T)": -24.2, "ωB97M-V in C-PCM": -21.9}, "energy_without_thermal_terms_by_ωB97M-V_kJ_per_mol": -19.7}, "other_saddles_or_held_points": {"about": "These are the structures' own B3LYP-D4 energies, with no thermal terms, above the reactants' complex. None is on the paths above.", "list": [{"between": ["the products' complex", "intermediate 1"], "is_a_saddle": true, "energy_kJ_per_mol": 35.8, "changing_bonds_ang": ["Si–O 2.29", "O–H 1.02", "O–H 1.54"]}]}, "starts_in_the_search": 10165, "series": ["Si–OSiH₃, with OH or F on the centre, in which what changes is the number of F groups on the centre", "Si(OH)₂F–OSiH₃ with each etchant"], "structures_ang": {"the separate cluster": ["O -0.941 -0.602 2.108", "Si -0.196 0.343 1.020", "O 1.367 0.497 1.417", "F -0.907 1.789 1.046", "O -0.298 -0.211 -0.478", "Si 0.208 -0.415 -2.037", "H -1.900 -0.738 2.070", "H 1.624 0.772 2.311", "H -0.472 0.583 -2.893", "H -0.159 -1.785 -2.459", "H 1.676 -0.231 -2.105"], "the reactants' complex": ["O -0.335 0.484 -2.631", "Si 0.992 -0.204 -2.027", "O 1.615 0.556 -0.731", "F 2.062 -0.126 -3.228", "O 0.858 -1.761 -1.652", "Si 0.012 -3.120 -1.258", "F -2.254 0.958 -0.994", "O -2.379 -0.946 2.933", "P -1.140 -0.453 2.077", "O -1.405 -0.795 0.576", "O 0.029 -1.375 2.523", "O -0.947 1.002 2.345", "O -1.276 2.680 0.458", "O 1.147 3.200 -0.452", "O 2.289 -0.905 1.467", "H -1.114 0.679 -2.035", "H 1.510 1.537 -0.634", "H 0.570 -4.234 -2.060", "H -1.421 -2.944 -1.587", "H 0.186 -3.414 0.179", "H -1.719 2.036 -0.227", "H -2.618 -1.884 2.826", "H -1.831 -0.086 -0.024", "H 0.952 -1.203 2.083", "H -1.114 2.073 1.272", "H -0.370 2.934 0.099", "H 1.184 3.711 -1.277", "H 1.713 3.678 0.177", "H 2.101 -0.360 0.663", "H 2.704 -1.717 1.136"], "saddle 1": ["O -1.339 -1.428 -0.254", "Si -0.504 -1.139 -1.648", "O 0.875 -0.257 -1.535", "F 0.172 -2.603 -1.822", "O -1.376 -0.992 -2.998", "Si -2.347 0.070 -3.820", "F -1.436 0.979 -1.231", "O 0.827 -1.051 4.174", "P 0.409 -0.561 2.729", "O 0.032 -1.883 1.967", "O 1.749 -0.018 2.153", "O -0.683 0.451 2.743", "O -0.849 2.152 0.775", "O 1.730 2.454 0.724", "O 2.848 -1.102 0.185", "H -1.932 -0.700 -0.004", "H 0.750 0.696 -1.394", "H -1.630 1.329 -4.114", "H -3.596 0.334 -3.073", "H -2.682 -0.605 -5.096", "H -1.126 1.632 -0.127", "H 0.089 -1.327 4.746", "H -0.504 -1.752 1.129", "H 2.215 -0.543 1.370", "H -0.874 1.487 1.537", "H 0.135 2.386 0.698", "H 1.899 1.692 1.316", "H 2.084 3.228 1.188", "H 2.856 -2.072 0.212", "H 2.210 -0.860 -0.530"], "intermediate 1": ["O -1.366 0.381 0.021", "Si -0.753 -0.278 -1.405", "O 0.825 -0.869 -1.456", "F -1.277 -1.808 -0.883", "O -1.697 -0.347 -2.754", "Si -2.000 0.618 -4.056", "F -0.151 1.311 -1.854", "O 0.838 0.611 4.329", "P 0.846 0.505 2.753", "O -0.509 -0.208 2.398", "O 2.040 -0.211 2.212", "O 0.755 2.001 2.347", "O 1.398 2.645 -0.032", "O 1.766 -2.148 0.593", "O -0.491 -3.047 1.428", "H -1.319 1.349 0.061", "H 1.486 -0.226 -1.755", "H -2.979 -0.101 -4.905", "H -0.764 0.862 -4.838", "H -2.583 1.916 -3.636", "H 0.838 2.222 -0.720", "H 0.960 -0.231 4.802", "H -0.859 -0.035 1.459", "H 1.933 -1.377 1.255", "H 1.303 3.600 -0.170", "H 1.006 2.247 1.374", "H 0.927 -2.618 0.958", "H 1.448 -1.693 -0.260", "H -0.960 -2.713 0.635", "H -0.661 -2.361 2.099"], "saddle 2": ["O 0.592 1.804 -1.590", "Si -0.404 0.500 -1.891", "O -0.214 -0.958 -1.121", "F -1.716 0.730 -2.843", "O -1.452 1.038 -0.483", "Si -2.931 1.836 -0.532", "F 0.505 0.015 -3.231", "O 0.778 -1.397 2.616", "P -0.582 -0.914 2.211", "O -0.628 0.543 1.734", "O -1.521 -1.110 3.476", "O -1.250 -1.809 1.093", "O 2.666 -0.800 1.021", "O 1.836 1.596 0.881", "O 2.256 -2.121 -1.249", "H 1.309 1.900 -2.236", "H 0.595 -1.471 -1.349", "H -2.820 3.037 -1.386", "H -3.211 2.220 0.869", "H -3.990 0.935 -1.033", "H -0.910 -1.556 0.174", "H 2.544 -1.295 0.154", "H 1.485 1.775 -0.023", "H -2.439 -0.808 3.359", "H 2.414 0.198 0.872", "H 1.934 -1.127 1.674", "H 1.019 1.399 1.390", "H -1.052 0.798 0.587", "H 2.843 -1.874 -1.983", "H 2.344 -3.084 -1.162"], "intermediate 2": ["O 1.546 1.118 -1.696", "Si 0.448 0.136 -2.415", "O 0.183 -1.404 -1.825", "F -0.584 0.743 -3.524", "O -0.899 0.688 -1.164", "Si -2.428 1.352 -1.475", "F 1.509 -0.375 -3.596", "O 1.879 -0.886 1.948", "P 0.341 -0.978 1.722", "O -0.276 0.310 1.249", "O -0.163 -1.463 3.109", "O 0.025 -2.142 0.710", "O 3.340 -0.197 -0.034", "O -2.701 -1.560 3.496", "O 0.984 2.637 0.449", "H 1.279 1.729 -0.957", "H 0.708 -2.090 -2.266", "H -2.264 2.655 -2.148", "H -3.042 1.516 -0.141", "H -3.205 0.410 -2.305", "H 0.049 -1.880 -0.260", "H 3.713 -0.973 -0.482", "H -3.144 -2.094 2.816", "H -1.177 -1.495 3.241", "H 2.778 0.252 -0.708", "H 2.455 -0.614 1.137", "H -3.108 -0.681 3.427", "H -0.672 0.514 -0.170", "H 1.812 2.876 0.891", "H 0.615 1.892 0.971"], "saddle 3": ["O 1.688 1.106 -1.706", "Si 0.714 0.219 -2.615", "O 0.132 -1.167 -1.966", "F -0.365 1.005 -3.497", "O -1.036 1.072 -0.954", "Si -2.649 1.023 -1.335", "F 1.703 -0.313 -3.778", "O 1.868 -0.989 1.966", "P 0.326 -0.893 1.750", "O -0.169 0.494 1.483", "O -0.220 -1.539 3.058", "O -0.098 -1.887 0.600", "O 3.416 -0.282 0.046", "O -2.776 -1.454 3.408", "O 1.285 2.544 0.421", "H 1.436 1.701 -0.927", "H 0.334 -1.993 -2.436", "H -2.963 2.187 -2.195", "H -3.450 1.084 -0.087", "H -2.980 -0.224 -2.067", "H -0.020 -1.553 -0.337", "H 3.807 -1.055 -0.391", "H -3.244 -1.914 2.691", "H -1.232 -1.498 3.184", "H 2.899 0.177 -0.652", "H 2.469 -0.704 1.184", "H -3.106 -0.541 3.372", "H -0.773 0.839 -0.023", "H 2.156 2.691 0.820", "H 0.848 1.862 0.983"], "the products' complex": ["O 2.212 0.975 -1.627", "Si 1.183 0.417 -2.705", "O 0.329 -0.835 -2.123", "F 0.188 1.541 -3.252", "O -1.869 1.356 -0.521", "Si -3.059 0.315 -0.986", "F 2.005 -0.059 -3.989", "O 1.827 -0.978 1.971", "P 0.322 -0.791 1.612", "O -0.077 0.625 1.341", "O -0.389 -1.435 2.839", "O -0.030 -1.733 0.393", "O 3.573 -0.713 0.127", "O -2.908 -0.965 3.124", "O 1.557 2.482 0.305", "H 1.959 1.624 -0.864", "H -0.396 -1.229 -2.637", "H -4.106 1.128 -1.649", "H -3.645 -0.391 0.187", "H -2.568 -0.712 -1.941", "H 0.130 -1.358 -0.513", "H 3.769 -1.564 -0.297", "H -3.338 -0.903 2.255", "H -1.384 -1.232 2.938", "H 3.177 -0.154 -0.579", "H 2.514 -0.873 1.211", "H -3.069 -0.103 3.542", "H -1.206 1.056 0.152", "H 2.316 2.661 0.882", "H 0.982 1.847 0.805"]}, "run_times": ["search by a learned potential (OrbMol-v2) plus a model of solvation (30 atoms): 617 s on 32 vCPUs (Intel Xeon).", "convergence of saddles, with the descents to their ends, by B3LYP-D4 in C-PCM water, in PySCF, 4 runs (30 atoms): 737 to 890 s each on 16 vCPUs (AMD EPYC, Intel Xeon).", "relaxation of the lowest candidates by B3LYP-D4 in C-PCM water, in PySCF, 6 runs (30 atoms): 117 to 945 s each on 16 vCPUs (AMD EPYC, Intel Xeon).", "vibrations by B3LYP-D4 in C-PCM water, in PySCF, 8 runs (30 atoms): 840 to 1,109 s each on 32 vCPUs (AMD EPYC, Intel Xeon).", "def2-TZVPD single points in PySCF, in four functionals in SMD water, and in ωB97M-V also in C-PCM and a vacuum, 9 runs (30 atoms): 802 to 1,060 s each on 8 vCPUs (AMD EPYC).", "search by a learned potential (OrbMol-v2) plus a model of solvation, 3 runs (11 to 19 atoms): 97 to 689 s each on 16 vCPUs (AMD EPYC, Intel Xeon).", "relaxation of the lowest candidates by B3LYP-D4 in C-PCM water, in PySCF, 4 runs (2 to 11 atoms): 12 to 236 s each on 4 vCPUs (AMD EPYC).", "vibrations by B3LYP-D4 in C-PCM water, in PySCF, 4 runs (2 to 11 atoms): 7 to 245 s each on 4 vCPUs (AMD EPYC).", "relaxation of the lowest candidates by B3LYP-D4 in C-PCM water, in PySCF, 2 runs (19 atoms): 194 to 320 s each on 8 vCPUs (AMD EPYC, Intel Xeon).", "vibrations by B3LYP-D4 in C-PCM water, in PySCF, 2 runs (19 atoms): 299 to 307 s each on 16 vCPUs (AMD EPYC, Intel Xeon).", "def2-TZVPD single points in PySCF, in four functionals in SMD water, and in ωB97M-V also in C-PCM and a vacuum, 6 runs (2 to 19 atoms): 11 to 429 s each on 4 vCPUs (AMD EPYC).", "search by a learned potential (OrbMol-v2) plus a model of solvation, 3 runs (2 to 7 atoms): 11 to 118 s each on 4 vCPUs (AMD EPYC)."]}